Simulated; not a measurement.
{"formula": "YHfCu", "space_group": "I4/mmm", "property": "relaxed structure and formation energy", "method": {"name": "r²SCAN", "program": "dft", "known_error": "On alloys and other crystals with few anions or none in our tests, it missed measured formation enthalpies by 0.05 eV per atom and volumes by 1.5% on average. Its competing phases and elements may have used any of our builds. Put on one zero, their energies agreed within 0.13 meV per atom in nine of ten, but about one magnetic run in fifty ended in another state."}, "notes": ["A learned potential took the relaxation's first steps, and DFT finished it. No distortion of lower symmetry was looked for, except any that an order of spins or orbitals brings, so the crystal may be unstable against one.", "The values with spin–orbit coupling rest on a further run, with no atom moved. All the others leave it out.", "The hull is built from a list of measured and predicted phases of these elements, in the same method. Most of those were relaxed by a learned potential and then loosely by DFT, which in a few left the potential's cell as it was.", "In our tests the cohesive energies of 22 transition metals missed by 0.4 eV per atom on average, and a compound carries its elements' errors in proportion.", "The states at the Fermi level are averaged over about 0.1 eV.", "The formation energy is relative to hcp Y (ferromagnetic in r²SCAN, unlike the real metal; the moments lower that metal by about 40 meV per Y atom), hcp Hf and fcc Cu.", "Our list of phases has no other structure of this formula, so none was compared."], "values": {"formation_energy_eV_per_atom": -0.094, "energy_above_hull_meV_per_atom": 67, "cohesive_energy_eV_per_atom": 4.89, "band_gap_eV": 0.0, "states_at_fermi_level_per_eV_per_atom": 0.38, "unenhanced_sommerfeld_coefficient_mJ_per_K2_per_mol_of_atoms": 0.89, "density_g_per_cm3": 8.26, "volume_Å3_per_atom": 22.19, "magnetic_order": "none", "formation_energy_with_spin_orbit_eV_per_atom": -0.096, "band_gap_with_spin_orbit_eV": 0.0, "states_at_fermi_level_with_spin_orbit_per_eV_per_atom": 0.38, "dimensions_of_bonding": 3, "is_polar": false, "nearest_neighbours_Å": {"Hf–Cu": 2.69, "Y–Cu": 2.72}, "neighbours": {"Y": "5 Cu (1 at 2.72 and 4 at 3.30 Å), 4 Hf at 3.35 Å and 4 Y at 3.59 Å", "Hf": "4 Cu at 2.69 Å, 4 Hf at 3.14 Å and 4 Y at 3.35 Å", "Cu": "4 Hf at 2.69 Å, 5 Y (1 at 2.72 and 4 at 3.30 Å) and 1 Cu at 3.02 Å"}, "lowest_mixture_of_other_formulas": [{"formula": "YCu", "space_group": "Pnma", "share_of_atoms": 0.667, "formation_energy_eV_per_atom": -0.242, "structure_is_from": "the Materials Project"}, {"formula": "Hf", "share_of_atoms": 0.333}], "energy_above_that_mixture_meV_per_atom": 67}, "structure": {"cell": {"a": 4.445, "c": 13.475}, "sites": [["Y", "4e", 0, 0, 0.1859], ["Hf", "4c", 0, 0.5, 0], ["Cu", "4e", 0, 0, 0.388]], "relaxed_in": "r²SCAN", "before_relaxation": {"source": "a calculated one from the Alexandria database", "space_group": "I4/mmm", "cell": {"a": 4.44, "c": 13.667}, "sites": [["Y", "4e", 0, 0, 0.1838], ["Hf", "4c", 0, 0.5, 0], ["Cu", "4e", 0, 0, 0.3857]]}}, "notes_on_the_results": {"notes": ["No lower state came from starting with parallel or opposed spins."]}, "run_times": {"relaxation_and_ground_state": ["The learned potential PET-MAD, first guess at the structure, which DFT may not use (6 atoms): 13 s on 4 vCPUs (Intel Xeon).", "r²SCAN single point, 12 runs: from 8 s (6 atoms, 243 k-points, light settings) to 1.7 min (12 atoms, 128 k-points, spin-polarised, light settings) on 4 vCPUs (Intel Xeon), summing to 5.3 min.", "r²SCAN single point (12 atoms, 144 k-points, spin-polarised, light settings): 38 s on 16 vCPUs (Intel Xeon).", "r²SCAN relaxation (6 atoms, 288 k-points, 5 steps): 25 s on 4 vCPUs (Intel Xeon).", "r²SCAN single point with band energies (6 atoms, 400 k-points, bands at 172 k-points): 54 s on 4 vCPUs (Intel Xeon).", "r²SCAN single point with density of states (6 atoms, 147 k-points, 1,176-point k-mesh for the density of states): 14 s on 4 vCPUs (Intel Xeon).", "r²SCAN+SOC single point with density of states (6 atoms, 147 k-points, 1,176-point k-mesh for the density of states): 19 s on 16 vCPUs (Intel Xeon).", "Together these used 43 vCPU-minutes."]}}